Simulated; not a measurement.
{"formula": "Ca2Ag4Zn3Ga", "space_group": "P-4m2", "property": "optical response and colour of a metal", "method": {"name": "r²SCAN", "program": "dft", "known_error": "In our tests on 21 metals, its reflectance near 633 nm missed the measured one by 4 percentage points in the median, but by 19 to 28 in copper, TiN and AuAl₂, and in an earlier test by 38 in VN."}, "notes": ["The spectrum is that of independent particles, without local fields or spin–orbit coupling. The free electrons' damping isn't calculated, but taken as 0.1 eV. The transitions between bands are smeared by 0.1 eV, and their lifetimes, which would smooth peaks and dips, are left out.", "A reflectance is a flat surface's at normal incidence, and the colour is that of its mirror reflection in daylight. They and ε are means over polarisations. The film is free-standing and has that mean ε, and the sunlight is AM1.5G. The sphere is far smaller than the wavelength, and a value for a range is a mean over photon energy.", "r²SCAN puts the filled d bands of Ag too high, so any transitions from them begin too low, in a true metal by some tenths of an eV.", "The lowest plasmon is taken as the first energy at which ε₁ rises through zero with an ε₂ under 2, or under 5 if that zero is sharp. The strongest peak of energy loss can lie far higher. Over 8 eV ε₁ often grazes zero, so the plasmon can be many eV wide, and another zero could have counted. Its energy hasn't been tested against measurement."], "structure": {"cell": {"a": 4.244, "c": 11.267}, "sites": [["Ca", "2g", 0, 0.5, 0.2543], ["Ag", "1a", 0, 0, 0], ["Ag", "1b", 0.5, 0.5, 0], ["Ag", "2g", 0, 0.5, 0.6388], ["Zn", "1c", 0.5, 0.5, 0.5], ["Zn", "2g", 0, 0.5, 0.8641], ["Ga", "1d", 0, 0, 0.5]], "relaxed_in": "r²SCAN", "starting_structure": "a calculated one from the Alexandria database"}, "values": {"unscreened_plasma_energy_of_free_electrons_eV": 5.83, "least_unscreened_plasma_energy_over_polarisations_eV": 5.0, "polarisation_of_plasmon_and_onset": "across c", "lowest_plasmon_eV": 10.41, "interband_onset_eV": null, "reflectance_percent": {"450 nm": 76, "550 nm": 83, "633 nm": 84, "650 nm": 84}, "permittivity_at_633_nm": {"ε1": -19, "ε2": 8.9}, "interband_ε2": {"0.5 eV": 97, "0.75 eV": 55, "1 eV": 37, "1.25 eV": 29, "1.5 eV": 18, "2 eV": 7.9, "3 eV": 2.9, "5 eV": 4.4}, "plasmonic_quality_−ε1/ε2_at_633_nm": 2.2, "colour_CIELAB": {"L*": 93, "a*": -1, "b*": 5, "C*": 5}, "sunlight_absorbed_by_an_opaque_piece_percent": 18, "daylight_through_a_10_nm_film_percent": 38, "width_of_hyperbolic_range_eV": 0.0, "absorption_of_a_small_sphere_in_water_um2_per_um3": {"400 to 700 nm": 25, "700 to 1350 nm": 2.3}, "mean_interband_ε2_from_800_to_2500_nm": 43}, "ground_state": {"method": "r²SCAN", "program": "dft", "energy_above_hull_meV_per_atom": 75, "magnetic_order": "none"}, "notes_on_the_results": {"notes": ["The free electrons' plasma energy is 5.83 eV (6.2 across c and 5.0 along c). The plasmon is given for light polarised across c, where the crystal conducts best. With the transitions between bands, the lowest plasmon lies at 10.41 eV, where that polarisation's ε₁ rises through zero and ε₂, with the free electrons' part, is 1.1.", "Up to 8 eV, the mean ε₂ of the transitions between bands has a local peak of 4.6 at 4.7 eV. For light polarised across c, the ε₂ of the transitions between bands is already over 1 at 0.3 eV, the lowest energy that is looked at, so no onset is given. A clear window, in which it stays under 1 just above the plasmon, is looked for only where the plasmon lies under 5 eV.", "At 633 nm, depending on the polarisation, it reflects 82% across c and 86% along c, a contrast of 4 points.", "Between 0.5 and 5 eV, a small sphere of it in water absorbs with its most prominent peak at 3.29 eV, where its cross-section for each volume is 115 μm² per μm³ and ε is −4.0 + 2.8i for the polarisation that absorbs most. The sphere's plasmon needs ε₁ near −3.5 and a small ε₂."]}, "run_times": {"this_property": ["r²SCAN single point with independent-particle optics (10 atoms, 294 k-points, 147-point k-mesh for the optics, 147 bands, k·p interpolation between the k-points): 82 s on 4 vCPUs (AMD EPYC)."]}}